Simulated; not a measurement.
{"material": "Sn(100) on RuB₂(210) (ruthenium diboride structure)", "family": "metal films on borides", "design": {"metal": "Sn(100)", "substrate": "RuB2(210)"}, "interface": "Sn(100) on RuB₂(210) (ruthenium diboride structure)", "metal_structure": "β-tin", "model": "A clean film on a clean face, at 0 K. It is strained to a common cell with at least six of its atoms to a layer, and never to a smaller one or a multiple of that, even where the two lattices match, so it usually meets the face at many different sites. The work of adhesion is the work to part them, or twice the metal's surface energy if that is less. The contact angle follows from it by the Young–Dupré equation.", "method": "r²SCAN+rVV10 with PAW at 450 eV, in the DFT code. The learned potential PET-MAD searched for the face's reconstruction and the film's placing, and DFT relaxed the lowest that it found, with the ceramic's lower half held and the film's outer layers rigid. There is no dipole correction. Each material's crystal and surface energy, and an insulator's band edges, were calculated once beforehand, and aren't among this design's timed runs.", "check_against_measurements": {"summary": "The work of adhesion was compared with published wetting, mostly read at second hand (Samsonov 1973, Passerone 2006 and 2007, and others). Nearly all is of liquid drops, whose works were divided by 0.78, the median ratio of the liquids' measured tensions to the calculated surface energies. On 18 pairs, changes were 1.21 J/m² off, against 1.36 for predicting none. All 18 were calculated to wet fully, though 13 were measured at over 90°, perhaps on oxidised faces. Each value is then twice the metal's surface energy, whatever the substrate. With one disputed pair, Cu on TiB₂, the method is no better than predicting no change. The height is unchecked. Those pairs are all on TiB₂, ZrB₂ and HfB₂, so the other borides are unchecked, as are films of Sb, Bi and compounds.", "properties": {"work of adhesion": {"bar": "missed, with an error in a change of 1.21 J/m² where at most 0.45 was allowed, and 55% of signs right where 80% were needed", "least_change_taken_as_resolved": "1.3 J/m²"}}}, "known_limit": "The work to part is the strained film's, while the metal's surface energy is the unstrained one. The contact angle, the cap on the work of adhesion and any interface energy therefore mix the two, and may be biased where the strain changes the film's area by over 5%, as it does in this cell. The size of that bias wasn't calculated.", "work_of_adhesion_J_per_m2": 1.19, "work_to_part_J_per_m2": 1.79, "work_to_part_before_sides_relax_J_per_m2": 2.33, "work_to_part_by_PET_MAD_J_per_m2": 1.41, "contact_angle_degrees": 0, "metal_surface_energy_J_per_m2": 0.59, "ceramic_surface_energy_mean_of_both_faces_J_per_m2": 2.87, "first_layer_above_highest_ceramic_atom_angstrom": 1.52, "first_layer_to_nearest_ceramic_atom": {"Sn–B": {"least_angstrom": 2.33, "mean_angstrom": 2.52}, "Sn–Ru": {"least_angstrom": 2.7, "mean_angstrom": 2.92}}, "in_the_top_angstrom_of_a_cell_of_the_bare_face": "4 B and 2 Ru", "area_angstrom2": 117.4, "film_principal_strains": [0.0315, 0.0248], "angle_as_laid_between_film_shortest_in_plane_bond_and_face_shortest_repeat_degrees": 15.0, "k_mesh": [3, 2, 1], "crystals": ["RuB₂ is indexed in Pmmn, with a = 2.862 Å, b = 4.634 Å, c = 4.035 Å, as DFT relaxed it. It started from the Crystallography Open Database's entry 1510818, which PET-MAD relaxed first."], "structure_relaxed_by_PET_MAD": {"cell_angstrom": [[-9.7, 0.0, 0.0], [0.0, -12.104, 0.0], [0.0, 0.0, 29.343]], "elements": ["B", "B", "B", "Ru", "Ru", "Ru", "B", "B", "B", "B", "B", "B", "Ru", "Ru", "Ru", "B", "B", "B", "B", "B", "B", "Ru", "Ru", "Ru", "B", "B", "B", "B", "B", "B", "Ru", "Ru", "Ru", "B", "B", "B", "B", "B", "B", "Ru", "Ru", "Ru", "B", "B", "B", "B", "B", "B", "Ru", "Ru", "Ru", "B", "B", "B", "B", "B", "B", "Ru", "Ru", "Ru", "B", "B", "B", "B", "B", "B", "Ru", "Ru", "Ru", "B", "B", "B", "B", "B", "B", "Ru", "Ru", "Ru", "B", "B", "B", "B", "B", "B", "Ru", "Ru", "Ru", "B", "B", "B", "B", "B", "B", "Ru", "Ru", "Ru", "B", "B", "B", "B", "B", "B", "Ru", "Ru", "Ru", "B", "B", "B", "Sn", "Sn", "Sn", "Sn", "Sn", "Sn", "Sn", "Sn", "Sn", "Sn", "Sn", "Sn", "Sn", "Sn", "Sn", "Sn", "Sn", "Sn", "Sn", "Sn", "Sn", "Sn", "Sn", "Sn", "Sn", "Sn", "Sn", "Sn", "Sn", "Sn", "Sn", "Sn", "Sn", "Sn", "Sn", "Sn", "Sn", "Sn", "Sn", "Sn", "Sn", "Sn", "Sn", "Sn", "Sn", "Sn", "Sn", "Sn"], "positions_angstrom": [[-7.988, -6.57, 5.5], [-7.988, -2.535, 5.5], [-7.988, -10.605, 5.5], [-8.776, -4.585, 5.869], [-8.776, -0.55, 5.869], [-8.776, -8.62, 5.869], [-9.63, -6.558, 5.984], [-9.63, -2.523, 5.984], [-9.63, -10.592, 5.984], [-5.334, -5.461, 6.213], [-5.334, -1.426, 6.213], [-5.334, -9.496, 6.213], [-6.236, -7.429, 6.396], [-6.236, -3.394, 6.396], [-6.236, -11.463, 6.396], [-7.038, -5.455, 6.495], [-7.038, -1.42, 6.495], [-7.038, -9.49, 6.495], [-2.745, -6.593, 6.889], [-2.745, -2.558, 6.889], [-2.745, -10.628, 6.889], [-3.625, -4.629, 7.104], [-3.625, -0.594, 7.104], [-3.625, -8.664, 7.104], [-4.446, -6.606, 7.191], [-4.446, -2.571, 7.191], [-4.446, -10.64, 7.191], [-0.1, -5.469, 7.428], [-0.1, -1.434, 7.428], [-0.1, -9.504, 7.428], [-1.004, -7.451, 7.597], [-1.004, -3.416, 7.597], [-1.004, -11.486, 7.597], [-1.827, -5.467, 7.948], [-1.827, -1.432, 7.948], [-1.827, -9.502, 7.948], [-7.137, -6.598, 8.132], [-7.137, -2.563, 8.132], [-7.137, -10.633, 8.132], [-7.993, -4.637, 8.489], [-7.993, -0.603, 8.489], [-7.993, -8.672, 8.489], [-8.879, -6.591, 8.654], [-8.879, -2.556, 8.654], [-8.879, -10.626, 8.654], [-4.507, -5.498, 8.816], [-4.507, -1.463, 8.816], [-4.507, -9.532, 8.816], [-5.375, -7.454, 9.084], [-5.375, -3.419, 9.084], [-5.375, -11.488, 9.084], [-6.242, -5.498, 9.351], [-6.242, -1.463, 9.351], [-6.242, -9.532, 9.351], [-1.871, -6.607, 9.499], [-1.871, -2.572, 9.499], [-1.871, -10.642, 9.499], [-2.72, -4.654, 9.79], [-2.722, -0.618, 9.802], [-2.724, -8.692, 9.814], [-3.602, -6.61, 10.036], [-3.609, -2.578, 10.048], [-3.613, -10.652, 10.046], [-8.925, -5.516, 10.201], [-8.928, -1.48, 10.203], [-8.935, -9.539, 10.189], [-0.119, -7.47, 10.382], [-0.113, -3.438, 10.4], [-0.123, -11.499, 10.354], [-0.97, -5.52, 10.729], [-0.965, -1.48, 10.733], [-0.972, -9.542, 10.724], [-6.276, -6.627, 10.91], [-6.293, -2.606, 10.905], [-6.296, -10.669, 10.876], [-7.139, -4.671, 11.208], [-7.129, -0.636, 11.218], [-7.124, -8.7, 11.202], [-8.033, -6.649, 11.44], [-8.031, -2.6, 11.45], [-8.026, -10.642, 11.388], [-3.646, -5.53, 11.614], [-3.628, -1.474, 11.618], [-3.641, -9.58, 11.631], [-4.505, -7.513, 11.759], [-4.514, -3.42, 11.825], [-4.566, -11.517, 11.844], [-5.337, -5.529, 12.011], [-5.352, -1.475, 11.931], [-5.365, -9.535, 11.923], [-1.055, -6.658, 12.293], [-1.028, -2.608, 12.305], [-1.059, -10.677, 12.254], [-1.878, -4.677, 12.484], [-1.868, -0.63, 12.516], [-1.893, -8.728, 12.538], [-2.777, -6.637, 12.73], [-2.747, -2.6, 12.684], [-2.766, -10.698, 12.725], [-8.205, -5.56, 12.883], [-8.133, -1.534, 12.951], [-8.109, -9.615, 12.942], [-8.998, -7.556, 13.094], [-8.98, -3.495, 13.132], [-9.0, -11.617, 12.967], [-0.143, -5.551, 13.402], [-0.122, -1.509, 13.458], [-0.091, -9.648, 13.362], [-13.753, -8.034, 14.522], [-13.713, -14.803, 14.756], [-10.964, -8.977, 15.293], [-10.205, -15.033, 15.517], [-16.748, -8.612, 14.938], [-16.774, -14.598, 15.055], [-13.256, -11.729, 14.841], [-12.484, -5.382, 15.076], [-10.102, -11.966, 15.401], [-9.626, -6.386, 15.607], [-16.21, -11.685, 14.064], [-15.951, -5.236, 14.167], [-15.068, -11.824, 17.975], [-14.913, -5.779, 18.023], [-11.901, -11.902, 18.041], [-11.747, -5.828, 18.087], [-8.463, -11.814, 18.005], [-8.25, -5.74, 18.098], [-14.694, -8.808, 18.121], [-14.658, -14.852, 18.005], [-11.575, -8.886, 18.2], [-11.554, -14.91, 18.222], [-17.874, -8.815, 17.939], [-17.852, -14.811, 17.912], [-13.504, -8.816, 20.909], [-13.504, -14.868, 20.909], [-10.27, -8.816, 20.909], [-10.27, -14.868, 20.909], [-16.737, -8.816, 20.909], [-16.737, -14.868, 20.909], [-12.695, -11.842, 20.909], [-12.695, -5.79, 20.909], [-9.462, -11.842, 20.909], [-9.462, -5.79, 20.909], [-15.929, -11.842, 20.909], [-15.929, -5.79, 20.909], [-15.12, -11.842, 23.843], [-15.12, -5.79, 23.843], [-11.887, -11.842, 23.843], [-11.887, -5.79, 23.843], [-8.654, -11.842, 23.843], [-8.654, -5.79, 23.843], [-14.312, -8.816, 23.843], [-14.312, -14.868, 23.843], [-11.079, -8.816, 23.843], [-11.079, -14.868, 23.843], [-17.546, -8.816, 23.843], [-17.546, -14.868, 23.843]]}, "structure_relaxed_by_DFT": {"cell_angstrom": [[-9.7, 0.0, 0.0], [0.0, -12.104, 0.0], [0.0, 0.0, 29.343]], "elements": ["B", "B", "B", "Ru", "Ru", "Ru", "B", "B", "B", "B", "B", "B", "Ru", "Ru", "Ru", "B", "B", "B", "B", "B", "B", "Ru", "Ru", "Ru", "B", "B", "B", "B", "B", "B", "Ru", "Ru", "Ru", "B", "B", "B", "B", "B", "B", "Ru", "Ru", "Ru", "B", "B", "B", "B", "B", "B", "Ru", "Ru", "Ru", "B", "B", "B", "B", "B", "B", "Ru", "Ru", "Ru", "B", "B", "B", "B", "B", "B", "Ru", "Ru", "Ru", "B", "B", "B", "B", "B", "B", "Ru", "Ru", "Ru", "B", "B", "B", "B", "B", "B", "Ru", "Ru", "Ru", "B", "B", "B", "B", "B", "B", "Ru", "Ru", "Ru", "B", "B", "B", "B", "B", "B", "Ru", "Ru", "Ru", "B", "B", "B", "Sn", "Sn", "Sn", "Sn", "Sn", "Sn", "Sn", "Sn", "Sn", "Sn", "Sn", "Sn", "Sn", "Sn", "Sn", "Sn", "Sn", "Sn", "Sn", "Sn", "Sn", "Sn", "Sn", "Sn", "Sn", "Sn", "Sn", "Sn", "Sn", "Sn", "Sn", "Sn", "Sn", "Sn", "Sn", "Sn", "Sn", "Sn", "Sn", "Sn", "Sn", "Sn", "Sn", "Sn", "Sn", "Sn", "Sn", "Sn"], "positions_angstrom": [[-7.988, -6.57, 5.5], [-7.988, -2.535, 5.5], [-7.988, -10.605, 5.5], [-8.776, -4.585, 5.869], [-8.776, -0.55, 5.869], [-8.776, -8.62, 5.869], [-9.63, -6.558, 5.984], [-9.63, -2.523, 5.984], [-9.63, -10.592, 5.984], [-5.334, -5.461, 6.213], [-5.334, -1.426, 6.213], [-5.334, -9.496, 6.213], [-6.236, -7.429, 6.396], [-6.236, -3.394, 6.396], [-6.236, -11.463, 6.396], [-7.038, -5.455, 6.495], [-7.038, -1.42, 6.495], [-7.038, -9.49, 6.495], [-2.745, -6.593, 6.889], [-2.745, -2.558, 6.889], [-2.745, -10.628, 6.889], [-3.625, -4.629, 7.104], [-3.625, -0.594, 7.104], [-3.625, -8.664, 7.104], [-4.446, -6.606, 7.191], [-4.446, -2.571, 7.191], [-4.446, -10.64, 7.191], [-0.1, -5.469, 7.428], [-0.1, -1.434, 7.428], [-0.1, -9.504, 7.428], [-1.004, -7.451, 7.597], [-1.004, -3.416, 7.597], [-1.004, -11.486, 7.597], [-1.827, -5.467, 7.948], [-1.827, -1.432, 7.948], [-1.827, -9.502, 7.948], [-7.137, -6.598, 8.132], [-7.137, -2.563, 8.132], [-7.137, -10.633, 8.132], [-7.993, -4.637, 8.489], [-7.993, -0.603, 8.489], [-7.993, -8.672, 8.489], [-8.879, -6.591, 8.654], [-8.879, -2.556, 8.654], [-8.879, -10.626, 8.654], [-4.507, -5.498, 8.816], [-4.507, -1.463, 8.816], [-4.507, -9.532, 8.816], [-5.375, -7.454, 9.084], [-5.375, -3.419, 9.084], [-5.375, -11.488, 9.084], [-6.242, -5.498, 9.351], [-6.242, -1.463, 9.351], [-6.242, -9.532, 9.351], [-1.871, -6.607, 9.499], [-1.871, -2.572, 9.499], [-1.871, -10.642, 9.499], [-2.72, -4.641, 9.777], [-2.723, -0.605, 9.77], [-2.728, -8.678, 9.799], [-3.602, -6.592, 10.033], [-3.604, -2.564, 10.034], [-3.606, -10.638, 10.032], [-8.92, -5.521, 10.2], [-8.918, -1.481, 10.196], [-8.925, -9.548, 10.186], [-0.118, -7.472, 10.402], [-0.111, -3.441, 10.4], [-0.124, -11.504, 10.372], [-0.969, -5.512, 10.726], [-0.959, -1.482, 10.708], [-0.963, -9.545, 10.703], [-6.263, -6.6, 10.909], [-6.281, -2.598, 10.899], [-6.283, -10.653, 10.871], [-7.149, -4.644, 11.176], [-7.121, -0.616, 11.214], [-7.119, -8.683, 11.209], [-8.008, -6.625, 11.429], [-8.016, -2.585, 11.422], [-8.011, -10.636, 11.39], [-3.656, -5.506, 11.625], [-3.622, -1.451, 11.621], [-3.623, -9.555, 11.631], [-4.499, -7.487, 11.757], [-4.488, -3.405, 11.795], [-4.54, -11.492, 11.803], [-5.363, -5.504, 12.103], [-5.346, -1.459, 11.929], [-5.355, -9.509, 11.951], [-1.023, -6.625, 12.306], [-1.041, -2.582, 12.295], [-1.019, -10.666, 12.256], [-1.852, -4.655, 12.484], [-1.835, -0.588, 12.451], [-1.816, -8.705, 12.505], [-2.754, -6.624, 12.732], [-2.753, -2.569, 12.715], [-2.743, -10.663, 12.731], [-8.121, -5.524, 12.91], [-8.11, -1.516, 12.946], [-8.065, -9.575, 12.955], [-8.948, -7.525, 13.087], [-8.988, -3.463, 13.084], [-8.951, -11.584, 12.991], [-0.074, -5.515, 13.43], [-0.112, -1.47, 13.434], [-0.047, -9.618, 13.366], [-13.712, -8.202, 14.44], [-13.66, -14.738, 14.81], [-10.892, -8.963, 15.312], [-10.199, -15.053, 15.473], [-16.751, -8.488, 15.005], [-16.691, -14.772, 14.944], [-13.098, -11.736, 14.796], [-12.743, -5.435, 15.005], [-9.961, -11.949, 15.463], [-9.741, -6.307, 15.617], [-16.16, -11.729, 14.14], [-15.839, -5.498, 14.402], [-15.052, -11.813, 17.837], [-14.936, -5.779, 17.861], [-11.96, -11.905, 17.845], [-11.828, -5.812, 17.9], [-8.331, -11.796, 17.925], [-8.222, -5.721, 18.0], [-14.927, -8.798, 18.08], [-14.703, -14.843, 17.896], [-11.755, -8.865, 18.174], [-11.625, -14.91, 18.134], [-18.042, -8.776, 17.863], [-17.808, -14.803, 17.767], [-13.47, -8.832, 20.765], [-13.47, -14.884, 20.765], [-10.236, -8.832, 20.765], [-10.236, -14.884, 20.765], [-16.703, -8.832, 20.765], [-16.703, -14.884, 20.765], [-12.661, -11.858, 20.765], [-12.661, -5.806, 20.765], [-9.428, -11.858, 20.765], [-9.428, -5.806, 20.765], [-15.895, -11.858, 20.765], [-15.895, -5.806, 20.765], [-15.086, -11.858, 23.699], [-15.086, -5.806, 23.699], [-11.853, -11.858, 23.699], [-11.853, -5.806, 23.699], [-8.62, -11.858, 23.699], [-8.62, -5.806, 23.699], [-14.278, -8.832, 23.699], [-14.278, -14.884, 23.699], [-11.045, -8.832, 23.699], [-11.045, -14.884, 23.699], [-17.512, -8.832, 23.699], [-17.512, -14.884, 23.699]]}, "work_of_adhesion_is_capped": "The calculated work to part is larger than the metal's own work of cohesion, so the work of adhesion is the latter. The work to part is the interface's, and a margin of under about 0.1 J/m² doesn't settle which would break first.", "run_times": ["search of a film's placings with PET-MAD (156 atoms): 110 s on 16 vCPUs (AMD EPYC).", "r²SCAN+rVV10 relaxation of a slab, 5 runs (48 to 156 atoms): 65 to 715 s each on 16 vCPUs (AMD EPYC, Intel Xeon)."]}